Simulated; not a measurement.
{"formula": "CuAuAl2S4", "space_group": "I-42m", "property": "elastic stiffness", "method": {"name": "r²SCAN, from the stresses under small strains with the atoms relaxed, at 0 K", "program": "dft", "known_error": "In our tests of r²SCAN on semiconductors and insulators without moments, the bulk modulus was typically 6% from the measured one (167 crystals), and the shear modulus 4%, mostly too high (57)."}, "notes": ["The values leave out spin–orbit coupling.", "The remaining notes are on the crystal's structure and ground state.", "r²SCAN puts Cu's and Ag's filled d levels too high, so such a compound's gap is typically 0.6 to 1.1 eV too narrow, and can close."], "caution": "Some of these results are doubtful; see the notes after them.", "values": {"bulk_modulus_GPa": null, "shear_modulus_GPa": null, "young_modulus_GPa": null, "poisson_ratio": null, "elastically_stable": null, "elastic_constants_GPa": null, "density_g_per_cm3": 4.71}, "structure": {"cell": {"a": 5.324, "c": 11.023}, "sites": [["Cu", "2a", 0, 0, 0], ["Au", "2b", 0, 0, 0.5], ["Al", "4d", 0, 0.5, 0.25], ["S", "8i", 0.234, 0.234, 0.1338]], "relaxed_in": "r²SCAN", "starting_structure": "a calculated one from the Alexandria database"}, "ground_state": {"method": "r²SCAN", "program": "dft", "energy_above_hull_meV_per_atom": 99, "magnetic_order": "none"}, "notes_on_the_results": {"notes": ["A strain of about 1% moves atoms by up to 0.35 Å, too far for the stresses to be taken as linear in it, so there are no reliable elastic constants. The crystal is very soft along that motion, or unstable. Atoms of the site Au move furthest, one of them roughly along b, under the strain ε₂ = +1%, ε₅ = −1.5% (x along a and y in the plane of a and b).", "A linear fit to the stresses all the same gives, in GPa, C₁₁ = 108, C₁₂ = 67.0, C₁₃ = 67.6, C₃₃ = 106, C₄₄ = −16.9, C₆₆ = 38.6 (atoms relaxed under strains of about 1%, x along a and y in the plane of a and b). By those the crystal would be mechanically unstable, but such a fit can't show that it is. These numbers may be far off, and don't count as results."]}, "run_times": {"this_property": ["r²SCAN relaxation in a fixed cell for the elastic constants, 2 runs (8 atoms, 147 k-points): 12 s (7 steps) and 24 s (10 steps) on 16 vCPUs (AMD EPYC).", "r²SCAN relaxation in a fixed cell for the elastic constants, 2 runs (8 atoms, 147 k-points): 28 s (5 steps) and 32 s (6 steps) on 4 vCPUs (Intel Xeon).", "Together these used 14 vCPU-minutes."]}}